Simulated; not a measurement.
{"series": "Oxygen vacancies in whole cells of amorphous In–Ga–Zn oxides with In:Zn = 3:1", "what_changes": "Ga's share of the cations, and the rate of cooling where the members' names differ in it", "about": "These values are gathered from the members' own records, and the series may have further members that aren't given here. A pair of members is compared in the methods that have both. The methods disagree on it if two put it in opposite orders, each by more than any stated margin, and it's otherwise too close to tell if one is within that margin. Signs are counted likewise. A percentage is null where the mean size is within the margin. Agreement between methods doesn't show that they're right.", "quantities": [{"quantity": "the mean over cells of the level (+2/0) between a cell's lowest forms, from the conduction edge, in eV", "methods_and_checks": ["Plane-wave PAW DFT, in periodic amorphous cells of about 72 metal atoms that a learned potential quenched and r²SCAN relaxed. r²SCAN found the structures, and the hybrids are single points there. DD-PBE0 has 1/ε∞ of exact exchange, and HISS is a double range-separated hybrid. \"HSE06, relaxed\" is no single point, but has each structure converged again in HSE06. The hybrids ran only at each cell's weightiest sites and saddles, of which there are mostly 10 to 25. The ionised vacancy's lowest site is the lowest of a search with a short anneal, net of any lasting gain that was found in the glass, and without changes that span the cell, which can lie lower. A neutral form counts only if it keeps its electrons, though one that gives them to the conduction band may lie lower. The methods share their cells, so they can agree on a difference that is only the cells' scatter, and the margin is only about one standard error of a difference. A formation energy has the Fermi level at the same method's conduction edge, with the atoms at rest, counts O from ½O₂ and H from ½H₂, and has Kumagai and Oba's correction for a charge's images, as the mean over the cell's converged structures at that charge. The level is the Fermi level at which the lowest forms that were found at the two charges tie, wherever they lie in the cell. It's counted from that edge, so one in the gap is negative. We found no measured thermodynamic level or formation energy of this defect in an amorphous film, so those and their trends with composition are unchecked. In crystalline ZnO, each method makes the vacancy deep, with no stable +1 charge, as is observed. Its filled level's depth there was 32% (1.0 eV) less than its absorption peak's energy in HSE06, which misses our bar of 0.8 eV, and 9 to 11% less in DD-PBE0 and HISS. With no bar set, 53 neutral vacancies' filled levels in amorphous InGaZnO₄ were compared with the mean optical depths of states in two sorts of transistor, which were put down to vacancies only by comparison with DFT. On average HSE06's were 17 and 31% too shallow, DD-PBE0's 36 and 13% too deep, and HISS's within 15%. HSE06's gap of amorphous InGaZnO₄ is 21% under measured ones, and DD-PBE0's and HISS's are 8 to 9% over."], "members": [{"member": "In:Ga:Zn = 3:1:1, cooled at 10 K/ps", "note": "8 cells have it, and the standard error is about 0.08. In 1 of those cells it rests on a trap that is shallow in r²SCAN, and half or more of such forms ionised in a larger cell.", "r²SCAN": 0.59, "HSE06": 0.45, "DD-PBE0": 0.11, "HISS": 0.19, "HSE06, relaxed": 0.41}, {"member": "In:Ga:Zn = 3:2:1, cooled at 10 K/ps", "note": "8 cells have it, and the standard error is about 0.07.", "r²SCAN": 0.35, "HSE06": 0.21, "DD-PBE0": -0.15, "HISS": -0.03, "HSE06, relaxed": 0.17}], "agreement": {"margin": 0.12, "all methods": {"on_each_member's_sign": {"agree": 0, "disagree": 1, "too_close_to_tell": 1}, "on_each_pair's_order": {"agree": 1, "disagree": 0}}, "HSE06 against r²SCAN": {"on_each_member's_sign": {"agree": 2, "disagree": 0}, "on_each_pair's_order": {"agree": 1, "disagree": 0}, "mean_difference": -0.14, "mean_absolute_difference_as_percent_of_the_mean_size": 29.8, "mean_absolute_difference_in_changes_between_members_as_percent_of_their_mean_size": 0.0}, "DD-PBE0 against r²SCAN": {"on_each_member's_sign": {"agree": 0, "disagree": 1, "too_close_to_tell": 1}, "on_each_pair's_order": {"agree": 1, "disagree": 0}, "mean_difference": -0.49, "mean_absolute_difference_as_percent_of_the_mean_size": 104.3, "mean_absolute_difference_in_changes_between_members_as_percent_of_their_mean_size": 8.3}, "HISS against r²SCAN": {"on_each_member's_sign": {"agree": 1, "disagree": 0, "too_close_to_tell": 1}, "on_each_pair's_order": {"agree": 1, "disagree": 0}, "mean_difference": -0.39, "mean_absolute_difference_as_percent_of_the_mean_size": 83.0, "mean_absolute_difference_in_changes_between_members_as_percent_of_their_mean_size": 8.3}, "HSE06, relaxed against r²SCAN": {"on_each_member's_sign": {"agree": 2, "disagree": 0}, "on_each_pair's_order": {"agree": 1, "disagree": 0}, "mean_difference": -0.18, "mean_absolute_difference_as_percent_of_the_mean_size": 38.3, "mean_absolute_difference_in_changes_between_members_as_percent_of_their_mean_size": 0.0}}}, {"quantity": "the mean over cells of a cell's lowest formation energy at charge +2, with the Fermi level at the conduction edge, in eV", "methods_and_checks": ["Plane-wave PAW DFT, in periodic amorphous cells of about 72 metal atoms that a learned potential quenched and r²SCAN relaxed. r²SCAN found the structures, and the hybrids are single points there. DD-PBE0 has 1/ε∞ of exact exchange, and HISS is a double range-separated hybrid. \"HSE06, relaxed\" is no single point, but has each structure converged again in HSE06. The hybrids ran only at each cell's weightiest sites and saddles, of which there are mostly 10 to 25. The ionised vacancy's lowest site is the lowest of a search with a short anneal, net of any lasting gain that was found in the glass, and without changes that span the cell, which can lie lower. A neutral form counts only if it keeps its electrons, though one that gives them to the conduction band may lie lower. The methods share their cells, so they can agree on a difference that is only the cells' scatter, and the margin is only about one standard error of a difference. A formation energy has the Fermi level at the same method's conduction edge, with the atoms at rest, counts O from ½O₂ and H from ½H₂, and has Kumagai and Oba's correction for a charge's images, as the mean over the cell's converged structures at that charge. The level is the Fermi level at which the lowest forms that were found at the two charges tie, wherever they lie in the cell. It's counted from that edge, so one in the gap is negative. We found no measured thermodynamic level or formation energy of this defect in an amorphous film, so those and their trends with composition are unchecked. In crystalline ZnO, each method makes the vacancy deep, with no stable +1 charge, as is observed. Its filled level's depth there was 32% (1.0 eV) less than its absorption peak's energy in HSE06, which misses our bar of 0.8 eV, and 9 to 11% less in DD-PBE0 and HISS. With no bar set, 53 neutral vacancies' filled levels in amorphous InGaZnO₄ were compared with the mean optical depths of states in two sorts of transistor, which were put down to vacancies only by comparison with DFT. On average HSE06's were 17 and 31% too shallow, DD-PBE0's 36 and 13% too deep, and HISS's within 15%. HSE06's gap of amorphous InGaZnO₄ is 21% under measured ones, and DD-PBE0's and HISS's are 8 to 9% over."], "members": [{"member": "In:Ga:Zn = 3:1:1, cooled at 10 K/ps", "note": "8 cells have it, and the standard error is about 0.13.", "r²SCAN": 1.43, "HSE06": 1.51, "DD-PBE0": 2.21, "HISS": 2.42, "HSE06, relaxed": 1.59}, {"member": "In:Ga:Zn = 3:2:1, cooled at 10 K/ps", "note": "8 cells have it, and the standard error is about 0.09.", "r²SCAN": 1.84, "HSE06": 1.89, "DD-PBE0": 2.64, "HISS": 2.75, "HSE06, relaxed": 1.98}], "agreement": {"margin": 0.19, "all methods": {"on_each_member's_sign": {"agree": 2, "disagree": 0}, "on_each_pair's_order": {"agree": 1, "disagree": 0}}, "HSE06 against r²SCAN": {"on_each_member's_sign": {"agree": 2, "disagree": 0}, "on_each_pair's_order": {"agree": 1, "disagree": 0}, "mean_difference": 0.065, "mean_absolute_difference_as_percent_of_the_mean_size": 4.0, "mean_absolute_difference_in_changes_between_members_as_percent_of_their_mean_size": 7.3}, "DD-PBE0 against r²SCAN": {"on_each_member's_sign": {"agree": 2, "disagree": 0}, "on_each_pair's_order": {"agree": 1, "disagree": 0}, "mean_difference": 0.79, "mean_absolute_difference_as_percent_of_the_mean_size": 48.3, "mean_absolute_difference_in_changes_between_members_as_percent_of_their_mean_size": 4.9}, "HISS against r²SCAN": {"on_each_member's_sign": {"agree": 2, "disagree": 0}, "on_each_pair's_order": {"agree": 1, "disagree": 0}, "mean_difference": 0.95, "mean_absolute_difference_as_percent_of_the_mean_size": 58.1, "mean_absolute_difference_in_changes_between_members_as_percent_of_their_mean_size": 19.5}, "HSE06, relaxed against r²SCAN": {"on_each_member's_sign": {"agree": 2, "disagree": 0}, "on_each_pair's_order": {"agree": 1, "disagree": 0}, "mean_difference": 0.15, "mean_absolute_difference_as_percent_of_the_mean_size": 9.2, "mean_absolute_difference_in_changes_between_members_as_percent_of_their_mean_size": 4.9}}}, {"quantity": "the mean over cells of a cell's lowest formation energy at charge 0, with the Fermi level at the conduction edge, in eV", "methods_and_checks": ["Plane-wave PAW DFT, in periodic amorphous cells of about 72 metal atoms that a learned potential quenched and r²SCAN relaxed. r²SCAN found the structures, and the hybrids are single points there. DD-PBE0 has 1/ε∞ of exact exchange, and HISS is a double range-separated hybrid. \"HSE06, relaxed\" is no single point, but has each structure converged again in HSE06. The hybrids ran only at each cell's weightiest sites and saddles, of which there are mostly 10 to 25. The ionised vacancy's lowest site is the lowest of a search with a short anneal, net of any lasting gain that was found in the glass, and without changes that span the cell, which can lie lower. A neutral form counts only if it keeps its electrons, though one that gives them to the conduction band may lie lower. The methods share their cells, so they can agree on a difference that is only the cells' scatter, and the margin is only about one standard error of a difference. A formation energy has the Fermi level at the same method's conduction edge, with the atoms at rest, counts O from ½O₂ and H from ½H₂, and has Kumagai and Oba's correction for a charge's images, as the mean over the cell's converged structures at that charge. The level is the Fermi level at which the lowest forms that were found at the two charges tie, wherever they lie in the cell. It's counted from that edge, so one in the gap is negative. We found no measured thermodynamic level or formation energy of this defect in an amorphous film, so those and their trends with composition are unchecked. In crystalline ZnO, each method makes the vacancy deep, with no stable +1 charge, as is observed. Its filled level's depth there was 32% (1.0 eV) less than its absorption peak's energy in HSE06, which misses our bar of 0.8 eV, and 9 to 11% less in DD-PBE0 and HISS. With no bar set, 53 neutral vacancies' filled levels in amorphous InGaZnO₄ were compared with the mean optical depths of states in two sorts of transistor, which were put down to vacancies only by comparison with DFT. On average HSE06's were 17 and 31% too shallow, DD-PBE0's 36 and 13% too deep, and HISS's within 15%. HSE06's gap of amorphous InGaZnO₄ is 21% under measured ones, and DD-PBE0's and HISS's are 8 to 9% over."], "members": [{"member": "In:Ga:Zn = 3:1:1, cooled at 10 K/ps", "note": "8 cells have it, and the standard error is about 0.05.", "r²SCAN": 2.61, "HSE06": 2.4, "DD-PBE0": 2.43, "HISS": 2.8, "HSE06, relaxed": 2.4}, {"member": "In:Ga:Zn = 3:2:1, cooled at 10 K/ps", "note": "8 cells have it, and the standard error is about 0.13.", "r²SCAN": 2.55, "HSE06": 2.31, "DD-PBE0": 2.35, "HISS": 2.68, "HSE06, relaxed": 2.31}], "agreement": {"margin": 0.18, "all methods": {"on_each_member's_sign": {"agree": 2, "disagree": 0}, "on_each_pair's_order": {"agree": 0, "disagree": 0, "too_close_to_tell": 1}}, "HSE06 against r²SCAN": {"on_each_member's_sign": {"agree": 2, "disagree": 0}, "on_each_pair's_order": {"agree": 0, "disagree": 0, "too_close_to_tell": 1}, "mean_difference": -0.225, "mean_absolute_difference_as_percent_of_the_mean_size": 8.7, "mean_absolute_difference_in_changes_between_members_as_percent_of_their_mean_size": null}, "DD-PBE0 against r²SCAN": {"on_each_member's_sign": {"agree": 2, "disagree": 0}, "on_each_pair's_order": {"agree": 0, "disagree": 0, "too_close_to_tell": 1}, "mean_difference": -0.19, "mean_absolute_difference_as_percent_of_the_mean_size": 7.4, "mean_absolute_difference_in_changes_between_members_as_percent_of_their_mean_size": null}, "HISS against r²SCAN": {"on_each_member's_sign": {"agree": 2, "disagree": 0}, "on_each_pair's_order": {"agree": 0, "disagree": 0, "too_close_to_tell": 1}, "mean_difference": 0.16, "mean_absolute_difference_as_percent_of_the_mean_size": 6.2, "mean_absolute_difference_in_changes_between_members_as_percent_of_their_mean_size": null}, "HSE06, relaxed against r²SCAN": {"on_each_member's_sign": {"agree": 2, "disagree": 0}, "on_each_pair's_order": {"agree": 0, "disagree": 0, "too_close_to_tell": 1}, "mean_difference": -0.225, "mean_absolute_difference_as_percent_of_the_mean_size": 8.7, "mean_absolute_difference_in_changes_between_members_as_percent_of_their_mean_size": null}}}, {"quantity": "the mean over cells of the long-range barrier at charge +2, in eV", "methods_and_checks": ["Plane-wave PAW DFT, in periodic amorphous cells of about 72 metal atoms that a learned potential quenched and r²SCAN relaxed. r²SCAN found the structures, and the hybrids are single points there. DD-PBE0 has 1/ε∞ of exact exchange, and HISS is a double range-separated hybrid. \"HSE06, relaxed\" is no single point, but has each structure converged again in HSE06. The hybrids ran only at each cell's weightiest sites and saddles, of which there are mostly 10 to 25. The ionised vacancy's lowest site is the lowest of a search with a short anneal, net of any lasting gain that was found in the glass, and without changes that span the cell, which can lie lower. A neutral form counts only if it keeps its electrons, though one that gives them to the conduction band may lie lower. The methods share their cells, so they can agree on a difference that is only the cells' scatter, and the margin is only about one standard error of a difference. D is the diffusivity of one defect of charge +2 on a cell's network of hops, and the barrier is that of the lowest way across it. D is the vacancy's, as the net flow of O that it carries, and not a tracer's. D at the edge is for the Fermi level at the conduction edge, if the ionised vacancy freely becomes the cell's lowest neutral one, which is assumed not to move. That one's hops would raise it, and a lower neutral form would lower it. It leaves out the charge +1, and the change in vibrations between those two. We found no measured barrier or rate that is known to be this defect's, so these values are unchecked. Models of films' anneals and transistors' drift that were built on like calculations have missed their tests against measurements."], "members": [{"member": "In:Ga:Zn = 3:1:1, cooled at 10 K/ps", "note": "8 cells have it, and the standard error is about 0.10.", "r²SCAN": 1.35, "HSE06": 1.42, "DD-PBE0": 1.42, "HISS": 1.59, "HSE06, relaxed": 1.41}, {"member": "In:Ga:Zn = 3:2:1, cooled at 10 K/ps", "note": "8 cells have it, and the standard error is about 0.07.", "r²SCAN": 1.27, "HSE06": 1.41, "DD-PBE0": 1.44, "HISS": 1.64, "HSE06, relaxed": 1.41}], "agreement": {"margin": 0.14, "all methods": {"on_each_member's_sign": {"agree": 2, "disagree": 0}, "on_each_pair's_order": {"agree": 0, "disagree": 0, "too_close_to_tell": 1}}, "HSE06 against r²SCAN": {"on_each_member's_sign": {"agree": 2, "disagree": 0}, "on_each_pair's_order": {"agree": 0, "disagree": 0, "too_close_to_tell": 1}, "mean_difference": 0.105, "mean_absolute_difference_as_percent_of_the_mean_size": 8.0, "mean_absolute_difference_in_changes_between_members_as_percent_of_their_mean_size": null}, "DD-PBE0 against r²SCAN": {"on_each_member's_sign": {"agree": 2, "disagree": 0}, "on_each_pair's_order": {"agree": 0, "disagree": 0, "too_close_to_tell": 1}, "mean_difference": 0.12, "mean_absolute_difference_as_percent_of_the_mean_size": 9.2, "mean_absolute_difference_in_changes_between_members_as_percent_of_their_mean_size": null}, "HISS against r²SCAN": {"on_each_member's_sign": {"agree": 2, "disagree": 0}, "on_each_pair's_order": {"agree": 0, "disagree": 0, "too_close_to_tell": 1}, "mean_difference": 0.305, "mean_absolute_difference_as_percent_of_the_mean_size": 23.3, "mean_absolute_difference_in_changes_between_members_as_percent_of_their_mean_size": null}, "HSE06, relaxed against r²SCAN": {"on_each_member's_sign": {"agree": 2, "disagree": 0}, "on_each_pair's_order": {"agree": 0, "disagree": 0, "too_close_to_tell": 1}, "mean_difference": 0.1, "mean_absolute_difference_as_percent_of_the_mean_size": 7.6, "mean_absolute_difference_in_changes_between_members_as_percent_of_their_mean_size": null}}}, {"quantity": "the mean over cells of the formation energy at charge +2 at the top of the lowest way of hops across a cell, with the Fermi level at the conduction edge, in eV", "methods_and_checks": ["Plane-wave PAW DFT, in periodic amorphous cells of about 72 metal atoms that a learned potential quenched and r²SCAN relaxed. r²SCAN found the structures, and the hybrids are single points there. DD-PBE0 has 1/ε∞ of exact exchange, and HISS is a double range-separated hybrid. \"HSE06, relaxed\" is no single point, but has each structure converged again in HSE06. The hybrids ran only at each cell's weightiest sites and saddles, of which there are mostly 10 to 25. The ionised vacancy's lowest site is the lowest of a search with a short anneal, net of any lasting gain that was found in the glass, and without changes that span the cell, which can lie lower. A neutral form counts only if it keeps its electrons, though one that gives them to the conduction band may lie lower. The methods share their cells, so they can agree on a difference that is only the cells' scatter, and the margin is only about one standard error of a difference. A formation energy has the Fermi level at the same method's conduction edge, with the atoms at rest, counts O from ½O₂ and H from ½H₂, and has Kumagai and Oba's correction for a charge's images, as the mean over the cell's converged structures at that charge. The level is the Fermi level at which the lowest forms that were found at the two charges tie, wherever they lie in the cell. It's counted from that edge, so one in the gap is negative. We found no measured barrier or rate that is known to be this defect's, so these values are unchecked. Models of films' anneals and transistors' drift that were built on like calculations have missed their tests against measurements."], "members": [{"member": "In:Ga:Zn = 3:1:1, cooled at 10 K/ps", "note": "8 cells have it, and the standard error is about 0.11.", "r²SCAN": 2.78, "HSE06": 2.93, "DD-PBE0": 3.64, "HISS": 4.01, "HSE06, relaxed": 2.99}, {"member": "In:Ga:Zn = 3:2:1, cooled at 10 K/ps", "note": "8 cells have it, and the standard error is about 0.07.", "r²SCAN": 3.12, "HSE06": 3.31, "DD-PBE0": 4.08, "HISS": 4.39, "HSE06, relaxed": 3.38}], "agreement": {"margin": 0.15, "all methods": {"on_each_member's_sign": {"agree": 2, "disagree": 0}, "on_each_pair's_order": {"agree": 1, "disagree": 0}}, "HSE06 against r²SCAN": {"on_each_member's_sign": {"agree": 2, "disagree": 0}, "on_each_pair's_order": {"agree": 1, "disagree": 0}, "mean_difference": 0.17, "mean_absolute_difference_as_percent_of_the_mean_size": 5.8, "mean_absolute_difference_in_changes_between_members_as_percent_of_their_mean_size": 11.8}, "DD-PBE0 against r²SCAN": {"on_each_member's_sign": {"agree": 2, "disagree": 0}, "on_each_pair's_order": {"agree": 1, "disagree": 0}, "mean_difference": 0.91, "mean_absolute_difference_as_percent_of_the_mean_size": 30.8, "mean_absolute_difference_in_changes_between_members_as_percent_of_their_mean_size": 29.4}, "HISS against r²SCAN": {"on_each_member's_sign": {"agree": 2, "disagree": 0}, "on_each_pair's_order": {"agree": 1, "disagree": 0}, "mean_difference": 1.25, "mean_absolute_difference_as_percent_of_the_mean_size": 42.4, "mean_absolute_difference_in_changes_between_members_as_percent_of_their_mean_size": 11.8}, "HSE06, relaxed against r²SCAN": {"on_each_member's_sign": {"agree": 2, "disagree": 0}, "on_each_pair's_order": {"agree": 1, "disagree": 0}, "mean_difference": 0.235, "mean_absolute_difference_as_percent_of_the_mean_size": 8.0, "mean_absolute_difference_in_changes_between_members_as_percent_of_their_mean_size": 14.7}}}, {"quantity": "the mean over cells of log10 of D, in cm²/s, at 300 °C", "methods_and_checks": ["Plane-wave PAW DFT, in periodic amorphous cells of about 72 metal atoms that a learned potential quenched and r²SCAN relaxed. r²SCAN found the structures, and the hybrids are single points there. DD-PBE0 has 1/ε∞ of exact exchange, and HISS is a double range-separated hybrid. \"HSE06, relaxed\" is no single point, but has each structure converged again in HSE06. The hybrids ran only at each cell's weightiest sites and saddles, of which there are mostly 10 to 25. The ionised vacancy's lowest site is the lowest of a search with a short anneal, net of any lasting gain that was found in the glass, and without changes that span the cell, which can lie lower. A neutral form counts only if it keeps its electrons, though one that gives them to the conduction band may lie lower. The methods share their cells, so they can agree on a difference that is only the cells' scatter, and the margin is only about one standard error of a difference. D is the diffusivity of one defect of charge +2 on a cell's network of hops, and the barrier is that of the lowest way across it. D is the vacancy's, as the net flow of O that it carries, and not a tracer's. D at the edge is for the Fermi level at the conduction edge, if the ionised vacancy freely becomes the cell's lowest neutral one, which is assumed not to move. That one's hops would raise it, and a lower neutral form would lower it. It leaves out the charge +1, and the change in vibrations between those two. We found no measured barrier or rate that is known to be this defect's, so these values are unchecked. Models of films' anneals and transistors' drift that were built on like calculations have missed their tests against measurements."], "members": [{"member": "In:Ga:Zn = 3:1:1, cooled at 10 K/ps", "note": "8 cells have it, and the standard error is about 0.8.", "r²SCAN": -13.0, "HSE06": -13.2, "DD-PBE0": -13.3, "HISS": -14.5, "HSE06, relaxed": -13.1}, {"member": "In:Ga:Zn = 3:2:1, cooled at 10 K/ps", "note": "8 cells have it, and the standard error is about 0.5.", "r²SCAN": -12.3, "HSE06": -13.2, "DD-PBE0": -13.4, "HISS": -14.9, "HSE06, relaxed": -13.2}], "agreement": {"margin": 1.08, "all methods": {"on_each_member's_sign": {"agree": 2, "disagree": 0}, "on_each_pair's_order": {"agree": 0, "disagree": 0, "too_close_to_tell": 1}}, "HSE06 against r²SCAN": {"on_each_member's_sign": {"agree": 2, "disagree": 0}, "on_each_pair's_order": {"agree": 0, "disagree": 0, "too_close_to_tell": 1}, "mean_difference": -0.55, "mean_absolute_difference_as_percent_of_the_mean_size": 4.3, "mean_absolute_difference_in_changes_between_members_as_percent_of_their_mean_size": null}, "DD-PBE0 against r²SCAN": {"on_each_member's_sign": {"agree": 2, "disagree": 0}, "on_each_pair's_order": {"agree": 0, "disagree": 0, "too_close_to_tell": 1}, "mean_difference": -0.7, "mean_absolute_difference_as_percent_of_the_mean_size": 5.5, "mean_absolute_difference_in_changes_between_members_as_percent_of_their_mean_size": null}, "HISS against r²SCAN": {"on_each_member's_sign": {"agree": 2, "disagree": 0}, "on_each_pair's_order": {"agree": 0, "disagree": 0, "too_close_to_tell": 1}, "mean_difference": -2.05, "mean_absolute_difference_in_changes_between_members_as_percent_of_their_mean_size": null}, "HSE06, relaxed against r²SCAN": {"on_each_member's_sign": {"agree": 2, "disagree": 0}, "on_each_pair's_order": {"agree": 0, "disagree": 0, "too_close_to_tell": 1}, "mean_difference": -0.5, "mean_absolute_difference_as_percent_of_the_mean_size": 4.0, "mean_absolute_difference_in_changes_between_members_as_percent_of_their_mean_size": null}}}, {"quantity": "the mean over cells of log10 of D at the edge, in cm²/s, at 300 °C", "methods_and_checks": ["Plane-wave PAW DFT, in periodic amorphous cells of about 72 metal atoms that a learned potential quenched and r²SCAN relaxed. r²SCAN found the structures, and the hybrids are single points there. DD-PBE0 has 1/ε∞ of exact exchange, and HISS is a double range-separated hybrid. \"HSE06, relaxed\" is no single point, but has each structure converged again in HSE06. The hybrids ran only at each cell's weightiest sites and saddles, of which there are mostly 10 to 25. The ionised vacancy's lowest site is the lowest of a search with a short anneal, net of any lasting gain that was found in the glass, and without changes that span the cell, which can lie lower. A neutral form counts only if it keeps its electrons, though one that gives them to the conduction band may lie lower. The methods share their cells, so they can agree on a difference that is only the cells' scatter, and the margin is only about one standard error of a difference. D is the diffusivity of one defect of charge +2 on a cell's network of hops, and the barrier is that of the lowest way across it. D is the vacancy's, as the net flow of O that it carries, and not a tracer's. D at the edge is for the Fermi level at the conduction edge, if the ionised vacancy freely becomes the cell's lowest neutral one, which is assumed not to move. That one's hops would raise it, and a lower neutral form would lower it. It leaves out the charge +1, and the change in vibrations between those two. We found no measured barrier or rate that is known to be this defect's, so these values are unchecked. Models of films' anneals and transistors' drift that were built on like calculations have missed their tests against measurements."], "members": [{"member": "In:Ga:Zn = 3:1:1, cooled at 10 K/ps", "note": "8 cells have it, and the standard error is about 0.7.", "r²SCAN": -13.0, "HSE06": -13.2, "DD-PBE0": -13.8, "HISS": -14.8, "HSE06, relaxed": -13.1}, {"member": "In:Ga:Zn = 3:2:1, cooled at 10 K/ps", "note": "8 cells have it, and the standard error is about 0.6.", "r²SCAN": -12.3, "HSE06": -13.3, "HSE06, relaxed": -13.4}]}]}